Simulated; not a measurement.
{"formula": "Ti3Zn5", "space_group": "I4/mmm", "property": "electric field gradients and quadrupole couplings", "method": {"name": "r²SCAN", "program": "dft", "known_error": "In our tests on 74 crystals, none a known magnet or with a U, 83 quadrupole couplings lay typically 10% from the measured ones, but small ones can be far off, and in four salts with nearly degenerate d orbitals Fe's Mössbauer splittings were mostly 1.6 to 3 times too large."}, "notes": ["The gradients are for atoms at rest. Vzz is the tensor's principal value of largest size. A coupling is the size of eQVzz/h, for the isotope's tabulated quadrupole moment Q (Stone, IAEA, INDC(NDS)-0833, 2021). A site's number counts its element's sites in the structure's order.", "The gradients are those of the magnetic state, whose order, uneven filling of the orbitals or slight distortion can give a site a gradient or an asymmetry that the structure's symmetry forbids. Where it makes a site's atoms differ, the largest is given. An NQR line leaves out the hyperfine field of that order, which would split it.", "The remaining notes are on the crystal's structure and ground state.", "r²SCAN can give a metal moments that are too large, or that the real one lacks, and can choose the wrong order."], "caution": "Some of these results are doubtful; see the notes after them.", "values": {"sites": {"Ti1": {"Vzz_1e21_V_per_m2": -1.07, "asymmetry": 0.0, "isotope": "49Ti", "quadrupole_coupling_size_MHz": 6.38, "highest_NQR_line_MHz": 1.37}, "Ti2": {"Vzz_1e21_V_per_m2": 2.1, "asymmetry": 0.0, "isotope": "49Ti", "quadrupole_coupling_size_MHz": 12.6, "highest_NQR_line_MHz": 2.69}, "Zn1": {"Vzz_1e21_V_per_m2": 5.19, "asymmetry": 0.0, "Vzz_axis": "along c", "isotope": "67Zn", "quadrupole_coupling_size_MHz": 15.3, "highest_NQR_line_MHz": 4.59}, "Zn2": {"Vzz_1e21_V_per_m2": 3.4, "asymmetry": 0.17, "Vzz_axis": "at right angles to c", "isotope": "67Zn", "quadrupole_coupling_size_MHz": 10.0, "highest_NQR_line_MHz": 2.99}}}, "structure": {"cell": {"a": 4.07, "c": 14.487}, "sites": [["Ti", "2a", 0, 0, 0], ["Ti", "4e", 0, 0, 0.2491], ["Zn", "2b", 0, 0, 0.5], ["Zn", "8g", 0, 0.5, 0.1209]], "relaxed_in": "r²SCAN", "starting_structure": "a calculated one from the Alexandria database"}, "ground_state": {"method": "r²SCAN", "program": "dft", "energy_above_hull_meV_per_atom": 79, "magnetic_order": "ferrimagnetic"}, "notes_on_the_results": {"notes": ["At Ti1 and Ti2, a coarser mesh of k-points may change the gradient by up to a quarter, or by 0.04 × 10²¹ V/m² where it is small."]}, "run_times": {"this_property": ["r²SCAN single point with electric field gradients, 2 runs (8 atoms, spin-polarised): 39 s (1,728 k-points) and 65 s (3,200 k-points) on 16 vCPUs (AMD EPYC)."]}}